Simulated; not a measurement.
{"formula": "Rb2ReCl4F2", "space_group": "C2/m", "property": "relaxed structure and formation energy", "method": {"name": "r²SCAN+rVV10", "program": "dft"}, "notes": ["A learned potential took the relaxation's first steps, and DFT finished it. No distortion of lower symmetry was looked for, except any that an order of spins or orbitals brings, so the crystal may be unstable against one.", "The values with spin–orbit coupling rest on a further run, with no atom moved and the spins started along c. All the others leave it out.", "The hull is built from a list of measured and predicted phases of these elements, in the same method. Most of those were relaxed by a learned potential and then loosely by DFT, which in a few left the potential's cell as it was.", "In our tests the cohesive energies of 22 transition metals missed by 0.4 eV per atom on average, and a compound carries its elements' errors in proportion.", "The formation energy is relative to bcc Rb, hcp Re, Cl₂ molecules and F₂ molecules.", "Our list of phases has no other structure of this formula, so none was compared.", "Its gap is called direct or indirect in the zone of the magnetic cell, which is twice as large as the crystal's primitive cell and folds its bands.", "Without a U, the gap in r²SCAN+rVV10 of a compound with moments on an open d shell can be several times too narrow.", "With spin–orbit coupling a gap in r²SCAN+rVV10 is usually too narrow, so it needn't be nearer the real one than the gap without.", "The magnetic orders were compared without spin–orbit coupling, which is strong on Re, and can change which is lowest.", "r²SCAN+rVV10 can choose the wrong magnetic order, or give one to a crystal that really has none."], "structure": {"cell": {"a": 11.199, "b": 6.866, "c": 5.605, "beta": 101.25}, "sites": [["Rb", "4i", 0.3308, 0, 0.6744], ["Re", "2a", 0, 0, 0], ["Cl", "8j", 0.0947, 0.2446, 0.8058], ["F", "4i", 0.1411, 0, 0.2687]], "relaxed_in": "r²SCAN+rVV10", "before_relaxation": {"source": "a calculated one from the Alexandria database", "space_group": "C2/m", "cell": {"a": 11.552, "b": 7.135, "c": 5.959, "beta": 104.16}, "sites": [["Rb", "4i", 0.3231, 0, 0.69], ["Re", "2a", 0, 0, 0], ["Cl", "8j", 0.0869, 0.2376, 0.8137], ["F", "4i", 0.145, 0, 0.2621]]}}, "values": {"formation_energy_eV_per_atom": -2.013, "energy_above_hull_meV_per_atom": 41, "cohesive_energy_eV_per_atom": 3.87, "band_gap_eV": 1.72, "gap_is_direct": true, "least_direct_gap_eV": 1.72, "density_g_per_cm3": 4.22, "volume_Å3_per_atom": 23.49, "magnetic_order": "antiferromagnetic", "kind_of_order_is_decided_in_this_method": true, "net_moment_μB_per_formula_unit": 0.0, "formation_energy_with_spin_orbit_eV_per_atom": -2.006, "band_gap_with_spin_orbit_eV": 1.59, "dimensions_of_bonding": 3, "is_polar": false, "nearest_neighbours_Å": {"Re–F": 1.96, "Re–Cl": 2.36, "Rb–F": 2.79}, "neighbours": {"Rb": "3 F (1 at 2.79 and 2 at 3.46 Å) and 8 Cl at 3.33 to 3.45 Å", "Re": "2 F at 1.96 Å (180° apart) and 4 Cl at 2.36 Å [ReF₂Cl₄ octahedron]", "Cl": "1 Re at 2.36 Å and 4 Rb at 3.33 to 3.45 Å", "F": "1 Re at 1.96 Å and 3 Rb (1 at 2.79 and 2 at 3.46 Å)"}, "lowest_mixture_of_other_formulas": [{"formula": "Rb2ReCl6", "space_group": "Fm-3m", "share_of_atoms": 0.667, "formation_energy_eV_per_atom": -1.675, "structure_is_by_analogy": true}, {"formula": "Rb2ReF6", "space_group": "P-3m1", "share_of_atoms": 0.333, "formation_energy_eV_per_atom": -2.814, "structure_is_from": "the Materials Project"}], "energy_above_that_mixture_meV_per_atom": 41}, "notes_on_the_results": {"on_the_method": {"known_error": "On compounds with a large volume per atom in our tests, it missed measured formation enthalpies by 0.06 eV per atom and volumes by 1.7% on average. Its competing phases and elements may have used any of our builds. Put on one zero, their energies agreed within 0.13 meV per atom in nine of ten, but about one magnetic run in fifty ended in another state."}}, "run_times": {"relaxation_and_ground_state": ["The learned potential PET-MAD, first guess at the structure, which DFT may not use (9 atoms): 15 s on 4 vCPUs (AMD EPYC).", "r²SCAN+rVV10 single point, 11 runs: from 6 s (9 atoms, 30 k-points, light settings) to 26 s (9 atoms, 84 k-points, spin-polarised, light settings) on 4 vCPUs (Intel Xeon), summing to 2.9 min.", "r²SCAN+rVV10 single point, 9 runs (spin-polarised): from 4 s (9 atoms, 90 k-points, light settings) to 16 s (18 atoms, 126 k-points) on 16 vCPUs, summing to 70 s.", "r²SCAN+rVV10 relaxation (9 atoms, 50 k-points, spin-polarised, 6 steps): 17 s on 16 vCPUs (Intel Xeon).", "r²SCAN+rVV10 single point with band energies, 3 runs (18 atoms, spin-polarised): from 11 s (18 k-points, bands at 13 k-points) to 60 s (126 k-points, bands at 106 k-points) on 16 vCPUs, summing to 87 s.", "r²SCAN+rVV10+SOC single point with band energies, 2 runs (18 atoms, 18 k-points): 29 s (bands at 13 k-points) and 57 s (with a search for the band edges over many further k-points) on 16 vCPUs (Intel Xeon).", "Together these used 82 vCPU-minutes."]}}